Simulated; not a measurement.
{"formula": "RbGeSbTe3", "space_group": "P2_1/m", "property": "effective masses", "method": {"name": "r²SCAN+rVV10 without spin–orbit coupling or phonons, as the bare bands' conductivity masses, averaged over each edge's carriers at 300 K", "program": "The DFT code and BoltzTraP2 26.3.1", "known_error": "In our tests against HSE06 with spin–orbit coupling, r²SCAN's mean masses were 8% off for the electrons of 12 semiconductors and 13% off for the holes of nine, which were mostly too light."}, "notes": ["A carrier's mass is the harmonic mean over directions.", "The distance to the next band is the least at one k-point, among the states within 0.1 eV of the edge.", "Spin–orbit coupling on its heavy atoms can change the masses markedly.", "Coordinates of k are in the reciprocal axes of the conventional cell.", "The remaining notes are on the crystal's structure and ground state.", "Without spin–orbit coupling, a narrow gap in r²SCAN+rVV10 of a compound of Sb, Te, Hg or Tl can be too wide as well as too narrow."], "structure": {"cell": {"a": 9.251, "b": 4.246, "c": 11.818, "beta": 111.51}, "sites": [["Rb", "2e", 0.2361, 0.25, 0.2879], ["Ge", "2e", 0.1164, 0.25, 0.549], ["Sb", "2e", 0.6323, 0.25, 0.1569], ["Te", "2e", 0.1112, 0.25, 0.7743], ["Te", "2e", 0.6203, 0.25, 0.9021], ["Te", "2e", 0.6699, 0.25, 0.4297]], "relaxed_in": "r²SCAN+rVV10", "starting_structure": "a calculated one from the Alexandria database"}, "values": {"electron_mass_mₑ": 0.29, "electron_masses_by_direction_mₑ": {"along b": 0.12, "at 3° from a": 0.68, "at 3° from the normal to the ab plane": 3.9}, "electron_density_of_states_mass_mₑ": 0.7, "effective_density_of_conduction_states_at_300_K_per_cm3": 1.5e+19, "conduction_bottom_at": "near k = (0.01, 0, −0.19)", "distance_to_the_next_conduction_band_eV": 0.31, "hole_mass_mₑ": 0.48, "hole_masses_by_direction_mₑ": {"along b": 0.22, "along [101]": 0.59, "at 14° from [10−1]": 20}, "hole_density_of_states_mass_mₑ": 1.6, "effective_density_of_valence_states_at_300_K_per_cm3": 5.2e+19, "valence_top_at": "near k = (0.5, 0.17, 0)", "distance_to_the_next_valence_band_eV": 0.22}, "ground_state": {"method": "r²SCAN+rVV10", "program": "dft", "energy_above_hull_meV_per_atom": 17, "magnetic_order": "none"}, "run_times": {"this_property": ["r²SCAN+rVV10 single point with band energies, 6 runs (12 atoms, 60 k-points): from 9 s (bands at 39 k-points) to 46 s (bands at 320 k-points) on 16 vCPUs (Intel Xeon), summing to 2.8 min.", "r²SCAN+rVV10 single point with band energies (12 atoms, 60 k-points, bands at 2 k-points): 9 s on 4 vCPUs (AMD EPYC).", "BoltzTraP2, band interpolation and Boltzmann transport (12 atoms, 5 bands, 747 irreducible k-points): 19 s on 4 vCPUs (Intel Xeon).", "Together these used 46 vCPU-minutes."]}}